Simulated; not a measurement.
{"formula": "PbBr2", "space_group": "Pnma", "property": "relaxed structure and ground state", "method": {"name": "vdW-DF-cx", "program": "VASP 6.6.1", "in_general": "The crystal is relaxed with density functional theory in VASP, a plane-wave PAW code, using vdW-DF-cx, a nonlocal van der Waals functional, with spin. DFT starts from a learned potential's guess (PET-MAD or PET-OMat) where that lies near the starting structure, and from the starting structure too where the guess goes far. A few collinear magnetic orders are tried wherever a moment survives, and the relaxation keeps the starting symmetry unless such an order lowers it. All this is at 0 K, for perfectly ordered crystals, without zero-point energy, spin–orbit coupling or a Hubbard U. VASP gives the energies, forces and stresses, and our own optimiser moves the atoms and the cell, with the stress corrected for the finite cutoff.", "caveats": ["Spin–orbit coupling, which is left out, may narrow this gap. In our tests on 186 insulators with lead, pooled over methods from PBE and r²SCAN to hybrids and G₀W₀, it took 0.3 eV off the gap in the median, and up to 1.4."]}, "structure": {"cell": {"a": 7.932, "b": 4.711, "c": 9.553}, "sites": [["Pb", "4c", 0.2345, 0.25, 0.0927], ["Br", "4c", 0.0177, 0.25, 0.8369], ["Br", "4c", 0.1419, 0.25, 0.4203]], "relaxed_in": "vdW-DF-cx", "starting_structure": "a measured one from the Crystallography Open Database", "before_relaxation": {"space_group": "Pnma", "cell": {"a": 8.068, "b": 4.767, "c": 9.466}, "sites": [["Pb", "4c", 0.235, 0.25, 0.087], ["Br", "4c", 0.02, 0.25, 0.83], ["Br", "4c", 0.14, 0.25, 0.43]]}}, "values": {"volume_Å3_per_atom": 29.75, "density_g_per_cm3": 6.83, "formation_energy_eV_per_atom": -0.908, "band_gap_eV": 3.05, "least_direct_gap_eV": 3.14, "magnetic_order": "none"}, "measured": ["Measured at an unlisted temperature: a = 8.068 Å, b = 4.767 Å and c = 9.466 Å (Wyckoff, Crystal Structures, volume 1, 1963; COD 9009196). The relaxed volume is 1.9% smaller. In the measured cell, the relaxed fractional coordinates put every atom within 0.10 Å of its measured place."], "notes_on_the_results": {"notes": ["Relaxed PbBr₂: space group Pnma, 12 atoms in the primitive cell, 29.75 Å³ per atom, 6.83 g/cm³", "Neighbours: Pb has 7 Br at 2.99 to 3.23 Å [2 more Br at 3.85 Å]. Br1 has 3 Pb (1 at 2.99 and 2 at 3.16 Å). Br2 has 4 Pb (2 at 3.04, 1 at 3.21 and 1 at 3.23 Å).", "Formation energy: −0.908 eV per atom, from fcc Pb (space group Fm-3m) and solid Br₂ (space group Cmce).", "Magnetism: no moments survive from a start with parallel spins.", "Band gap (vdW-DF-cx): 3.05 eV, indirect, from a point near k = (0.37, 0.46, 0.03) to a point near k = (0.36, 0.27, 0.05). At their nearest, the two edges' k-points lie 0.26 Å⁻¹ apart. The least direct gap is 3.14 eV, at a point near k = (0.33, 0.31, 0). Spin–orbit coupling, which is left out, may narrow this gap. In our tests on 186 insulators with lead, pooled over methods from PBE and r²SCAN to hybrids and G₀W₀, it took 0.3 eV off the gap in the median, and up to 1.4. Here k is in the reciprocal axes of the conventional cell."]}, "run_times": {"this_calculation": ["VASP, vdW-DF-cx single point (12 atoms, 16 k-points, spin-polarised, light settings): 59 s on 16 vCPUs (Intel Xeon).", "The learned potential PET-OMat, finite-difference Hessian to precondition DFT's relaxation, 2 runs (12 atoms): 7 to 9 s each on 4 vCPUs (AMD EPYC).", "VASP, vdW-DF-cx relaxation, 2 runs (12 atoms): 4.4 min (60 k-points, 3 steps) and 4.9 min (16 k-points, 6 steps) on 16 vCPUs (AMD EPYC).", "VASP, vdW-DF-cx single point with band energies (12 atoms, 45 k-points, bands at 202 k-points): 7.6 min on 16 vCPUs (AMD EPYC).", "Together these used 4.8 vCPU-hours."]}}